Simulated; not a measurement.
{"material": "amorphous Co₆₅Nb₂₀Si₁₅", "nominal_atomic_percent": {"Co": 65.0, "Nb": 20.0, "Si": 15.0}, "how_its_cells_were_made": "The learned potential PET-OMat-S 1.0 cooled 4 melts of about 100 atoms (starting temperature 2000 to 2200 K) at 22 to 69 K/ps, with its pressure corrected to DFT's, to 45% of their starting temperature, and then to 300 K in a few ps. VASP, in r²SCAN at one k-point, with collinear spin from a ferromagnetic start, then relaxed each glass's atoms and volume at 0 K. So fast a quench leaves more disorder than a real glass has, and the composition may really crystallise or unmix.", "cell": "Number 4 of 4. One cell's values scatter about the glass's.", "atoms_in_the_cell": {"Co": 66, "Nb": 20, "Si": 15}, "structure": {"method": "A learned potential's quench, relaxed in r²SCAN by VASP.", "cubic_cell_side_angstrom": 10.734, "positions_angstrom": {"Co": [[0.46, 4.13, 8.87], [6.59, 0.02, 2.8], [9.68, 5.91, 0.29], [1.15, 7.87, 7.22], [0.04, 2.08, 2.32], [4.28, 8.75, 0.08], [5.81, 3.95, 1.2], [0.69, 6.69, 9.39], [2.72, 7.57, 5.24], [9.4, 1.52, 6.15], [1.12, 0.66, 9.36], [2.92, 6.94, 10.55], [7.22, 6.93, 3.99], [0.17, 10.42, 2.75], [4.23, 4.77, 10.35], [6.19, 5.27, 5.49], [9.8, 3.67, 6.9], [2.99, 0.83, 7.65], [6.99, 5.91, 9.8], [2.45, 9.41, 9.01], [8.95, 7.57, 9.21], [7.23, 3.11, 9.4], [6.59, 2.44, 3.18], [5.13, 8.52, 6.64], [9.26, 10.14, 5.22], [2.31, 1.07, 2.24], [3.23, 5.14, 1.8], [3.48, 3.44, 6.88], [2.07, 3.2, 3.23], [9.84, 3.19, 0.21], [9.64, 8.68, 7.25], [1.11, 6.69, 1.22], [7.02, 0.61, 9.35], [0.17, 6.85, 5.1], [10.21, 8.53, 0.74], [7.01, 0.83, 5.12], [7.61, 4.46, 7.25], [5.0, 6.99, 9.01], [3.24, 2.98, 0.97], [6.75, 8.67, 9.75], [7.98, 3.22, 5.15], [2.77, 5.51, 8.58], [0.58, 9.11, 5.07], [10.12, 0.48, 0.63], [7.99, 9.95, 0.73], [5.17, 5.76, 2.96], [2.32, 9.96, 3.78], [9.1, 10.11, 9.42], [8.98, 4.8, 9.11], [3.51, 0.65, 10.46], [0.44, 4.4, 1.85], [0.51, 1.04, 4.62], [8.83, 3.64, 2.55], [4.06, 10.21, 2.08], [2.83, 9.67, 6.3], [4.26, 6.04, 6.65], [4.98, 1.57, 1.61], [5.21, 1.73, 8.0], [4.49, 9.39, 4.34], [7.23, 5.97, 1.67], [0.99, 2.35, 7.07], [1.19, 2.2, 0.29], [6.77, 9.14, 4.85], [4.63, 1.03, 3.91], [3.68, 4.82, 4.72], [8.73, 5.43, 5.2]], "Nb": [[7.66, 1.71, 0.88], [8.84, 1.29, 3.53], [7.55, 10.07, 7.22], [1.63, 5.74, 3.64], [7.01, 7.01, 7.2], [2.72, 1.75, 5.23], [2.73, 2.86, 9.08], [3.36, 7.72, 2.49], [6.07, 8.38, 2.26], [9.54, 6.26, 2.85], [4.83, 9.88, 8.6], [1.8, 9.65, 0.72], [9.62, 1.85, 8.84], [9.86, 6.15, 7.26], [1.62, 4.98, 6.5], [8.77, 9.09, 2.91], [10.59, 3.63, 4.53], [0.53, 10.6, 7.1], [5.47, 2.91, 5.57], [5.34, 4.45, 8.22]], "Si": [[5.19, 2.41, 10.21], [1.7, 4.8, 10.68], [7.97, 4.31, 0.47], [5.17, 6.54, 0.65], [7.41, 2.08, 7.29], [5.01, 7.16, 4.71], [3.26, 7.72, 7.77], [4.43, 3.37, 3.09], [0.71, 8.19, 2.89], [7.11, 4.65, 3.52], [5.78, 10.45, 0.42], [4.97, 0.15, 6.11], [8.13, 7.65, 0.62], [0.26, 8.95, 9.26], [8.77, 7.86, 5.32]]}}, "density": {"method": "The volume that VASP's r²SCAN gave after the learned potential's quench.", "known_error": "Against 31 measured amorphous metals it was 3% high on average, and its root-mean-square error in a change was 9%.", "g_per_cm3": 8.28}}